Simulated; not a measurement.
{"formula": "Cs2Cu(CO3)2", "space_group": "C2/m", "property": "band gap", "method": {"name": "HSE06, without phonons or spin–orbit coupling", "program": "dft", "known_error": "In our tests on nine magnetic oxides of copper, HSE06's gap was always wider than the measured one, by 1.4 eV on average."}, "notes": ["Whether the gap is direct is judged in the zone of the magnetic cell, which is twice as large as the crystal's primitive cell and folds its bands.", "Excitations within a partly filled d shell can absorb light far below this gap.", "The remaining notes are on the crystal's structure and ground state.", "r²SCAN can choose the wrong magnetic order, or give one to a crystal that really has none."], "caution": "The crystal's structure or ground state is in some doubt; see the notes after the results.", "values": {"band_gap_eV": 3.73, "gap_type": "indirect", "least_direct_gap_eV": 3.81, "sizes_of_the_largest_moments_within_atomic_spheres_μB": {"Cu": 0.73}}, "structure": {"cell": {"a": 12.631, "b": 4.926, "c": 6.978, "beta": 117.9}, "sites": [["Cs", "4i", 0.187, 0, 0.6874], ["Cu", "2a", 0, 0, 0], ["C", "4i", 0.4964, 0, 0.196], ["O", "4i", 0.3876, 0, 0.1471], ["O", "8j", 0.0575, 0.2751, 0.2258]], "relaxed_in": "r²SCAN", "starting_structure": "a calculated one from the Alexandria database"}, "ground_state": {"method": "r²SCAN", "program": "dft", "energy_above_hull_meV_per_atom": 7, "band_gap_eV": 1.63, "magnetic_order": "antiferromagnetic"}, "notes_on_the_results": {"notes": ["The remaining notes are on the crystal's structure and ground state.", "The crystal lies 7 meV per atom above another structure of this formula, one built by analogy with a form of K₂CuC₂O₆, in space group Fdd2."]}, "run_times": {"this_property": ["HSE06 single point with band energies (22 atoms, 3×3×3 k-mesh, bands at 7 k-points, spin-polarised): 96 s on 16 vCPUs (Intel Xeon)."]}}